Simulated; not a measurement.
{"formula": "Sr2SbH", "space_group": "P4/nmm", "property": "spin–orbit splittings at the band edges", "method": {"name": "r²SCAN with spin–orbit coupling", "program": "dft", "known_error": "In our tests on 11 semiconductors with no atom heavier than tellurium, r²SCAN's split-off energies were typically 5% under the measured ones (in Carrier and Wei, arXiv:cond-mat/0403409), while its gaps are usually too narrow, and its spin splittings have had only one test against measurement (Sakano et al., arXiv:1205.3005)."}, "notes": ["The bands, and so the gap, were made self-consistent with spin–orbit coupling, with no atom moved.", "The crystal has an inversion, which with time reversal keeps every level twofold, so no band's spins are split.", "The remaining notes are on the crystal's structure and ground state.", "The gap in r²SCAN+rVV10 is typically 20 to 30% too narrow, by our tests.", "With spin–orbit coupling a gap in r²SCAN+rVV10 is usually too narrow, so it needn't be nearer the real one than the gap without."], "structure": {"origin_choice": 2, "cell": {"a": 4.845, "c": 9.138}, "sites": [["Sr", "2a", 0.75, 0.25, 0], ["Sr", "2c", 0.25, 0.25, 0.3547], ["Sb", "2c", 0.25, 0.25, 0.7248], ["H", "2c", 0.25, 0.25, 0.0858]], "relaxed_in": "r²SCAN+rVV10", "starting_structure": "a calculated one, made by putting other elements into a structure from the Materials Project or the Crystallography Open Database and relaxing it with the learned potential PET-OMat"}, "values": {"r²SCAN_gap_without_the_coupling_eV": 1.24, "r²SCAN_gap_with_the_coupling_eV": 1.09, "valence_top_at": "Γ", "conduction_bottom_at": "M", "valence_spin_splitting_meV": 0, "valence_spin_splitting_coefficient_α_eV_Å": 0, "conduction_spin_splitting_meV": 0, "conduction_spin_splitting_coefficient_α_eV_Å": 0}, "ground_state": {"method": "r²SCAN+rVV10", "program": "dft", "energy_above_hull_meV_per_atom": 0, "magnetic_order": "none"}, "notes_on_the_results": {"notes": ["Without the coupling, neither edge is a threefold level that lies clear of the other bands, so no split-off energy is given."]}, "run_times": {"this_property": ["r²SCAN single point, 2 runs (8 atoms): 6 s (75 k-points) and 9 s (192 k-points) on 4 vCPUs (AMD EPYC).", "r²SCAN single point with band energies, 3 runs (8 atoms, 75 k-points): from 7 s (bands at 17 k-points) to 15 s (bands at 59 k-points) on 4 vCPUs (AMD EPYC), summing to 32 s.", "r²SCAN+SOC single point with band energies (8 atoms, 75 k-points, with a search for the band edges over many further k-points): 8 s on 16 vCPUs (AMD EPYC).", "Together these used 5.3 vCPU-minutes."]}}